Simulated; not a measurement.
{"formula": "Tl3Pu2SbSe6", "space_group": "C2/m", "property": "relaxed structure and formation energy", "method": {"name": "r²SCAN+rVV10", "program": "dft", "known_error": "On compounds of Pa to Cm in our tests, with or without rVV10, it missed over 50 measured formation enthalpies by 0.07 to 0.08 eV per atom and 147 volumes by 2.2% on average."}, "notes": ["A learned potential took the relaxation's first steps, and DFT finished it. No distortion of lower symmetry was looked for, except any that an order of spins or orbitals brings, so the crystal may be unstable against one.", "The values with spin–orbit coupling rest on a further run, with no atom moved and the spins started along c. All the others leave it out. With Pa to Cm we haven't tested the coupling's effect on the formation energy against measurement, and it can differ much between functionals and between programs.", "The hull is built from a list of measured and predicted phases of these elements, in the same method. Most of those were relaxed by a learned potential and then loosely by DFT, which in a few left the potential's cell as it was.", "In our tests the cohesive energies of Th to Cm missed by up to 1 eV per atom.", "Without spin–orbit coupling, which lowers free atoms of Tl, Pb, Bi and Po, the cohesive energy is too high.", "The density takes Pu's mass number as 244.", "A label such as Tl1 counts that element's sites, in the structure's order.", "Our list of phases has no other structure of this formula, so none was compared.", "A partly filled 5f shell has several states in r²SCAN, and a calculation can end in one that is up to 0.1 eV per atom above the lowest, with another gap and another ranking of the magnetic orders.", "The moments on plutonium are the spins alone, without the orbital moment, which opposes the spin and is usually as large or larger. The real moments on plutonium, and their order, may be quite different, or they may vanish. With five 5f electrons plutonium's real moment is about 1 μB at most, and with six it is zero, so a larger spin here doesn't mean a larger real moment.", "Plutonium has no stable isotope, so this crystal is radioactive.", "Its band edges weren't searched for again with spin–orbit coupling, so its gap with that may be too wide. Its two gaps alone don't show whether spin–orbit coupling has inverted the bands.", "With spin–orbit coupling a gap in r²SCAN+rVV10 is usually too narrow, unless the bands are inverted, so it needn't be nearer the real one than the gap without.", "r²SCAN+rVV10 can choose the wrong magnetic order, or give one to a crystal that really has none."], "values": {"formation_energy_eV_per_atom": -1.054, "energy_above_hull_meV_per_atom": 4, "cohesive_energy_eV_per_atom": 3.84, "band_gap_eV": 0.71, "gap_is_direct": true, "least_direct_gap_eV": 0.71, "density_g_per_cm3": 7.99, "volume_Å3_per_atom": 29.4, "magnetic_order": "antiferromagnetic", "kind_of_order_is_decided_in_this_method": true, "net_moment_μB_per_formula_unit": 0.0, "formation_energy_with_spin_orbit_eV_per_atom": -1.003, "band_gap_with_spin_orbit_eV": 0.47, "dimensions_of_bonding": 3, "is_polar": false, "nearest_neighbours_Å": {"Sb–Se": 2.88, "Pu–Se": 2.92, "Tl–Se": 3.28}, "neighbours": {"Tl1": "6 Se (4 at 3.28 and 2 at 3.29 Å) [TlSe₆ octahedron, angles 80 to 100°]", "Tl2": "6 Se (2 at 3.28 and 4 at 3.30 Å) [TlSe₆ octahedron, angles 79 to 101°]", "Pu": "6 Se (2 at 2.92 and 4 at 2.93 Å) [PuSe₆ octahedron, angles 84 to 94°]", "Sb": "6 Se (4 at 2.88 and 2 at 2.90 Å) [SbSe₆ octahedron, angles 86 to 94°]", "Se1": "1 Sb at 2.90 Å, 2 Pu at 2.93 Å and 3 Tl (1 at 3.29 and 2 at 3.30 Å)", "Se2": "1 Sb at 2.88 Å, 2 Pu at 2.92 and 2.93 Å and 3 Tl (2 at 3.28 and 1 at 3.30 Å)"}, "lowest_mixture_of_other_formulas": [{"formula": "TlPuSe2", "space_group": "R-3m", "share_of_atoms": 0.667, "formation_energy_eV_per_atom": -1.394, "structure_is_from": "Alexandria"}, {"formula": "TlSbSe2", "space_group": "P2_1/m", "share_of_atoms": 0.333, "formation_energy_eV_per_atom": -0.389, "structure_is_from": "the Materials Project"}], "energy_above_that_mixture_meV_per_atom": 4}, "structure": {"cell": {"a": 7.3, "b": 12.817, "c": 7.94, "beta": 108.24}, "sites": [["Tl", "2a", 0, 0, 0], ["Tl", "4g", 0, 0.3301, 0], ["Pu", "4h", 0, 0.1661, 0.5], ["Sb", "2d", 0, 0.5, 0.5], ["Se", "4i", 0.2402, 0, 0.7116], ["Se", "8j", 0.2337, 0.3359, 0.7076]], "relaxed_in": "r²SCAN+rVV10", "before_relaxation": {"source": "a calculated one from the Alexandria database", "space_group": "C2/m", "cell": {"a": 7.349, "b": 12.731, "c": 8.057, "beta": 107.7}, "sites": [["Tl", "2a", 0, 0, 0], ["Tl", "4g", 0, 0.3312, 0], ["Pu", "4h", 0, 0.1664, 0.5], ["Sb", "2d", 0, 0.5, 0.5], ["Se", "4i", 0.2338, 0, 0.7059], ["Se", "8j", 0.2354, 0.3326, 0.7045]]}}, "notes_on_the_results": {"notes": ["Through its 6 Se, each Tl shares edges with 6 Tl, 4 Pu and 2 Sb, and corners with 4 Pu and 2 Sb. Through its 6 Se, Pu shares edges with 6 Tl, 3 Pu and 3 Sb, and corners with 6 Tl. Through its 6 Se, Sb shares edges with 6 Tl and 6 Pu, and corners with 6 Tl.", "The formation energy is relative to hcp Tl, distorted δ-Pu (not its usual form, antiferromagnetic in r²SCAN+rVV10, unlike the real metal), rhombohedral Sb and trigonal Se.", "Its gap is called direct or indirect in the zone of the magnetic cell, which is twice as large as the crystal's primitive cell and folds its bands. r²SCAN puts the filled 5f levels of plutonium too high and the empty ones too low, so the real gap may be much wider than r²SCAN's."]}, "run_times": {"relaxation_and_ground_state": ["The learned potential PET-OMat, first guess at the structure, which DFT may not use (12 atoms): 9 s on 4 vCPUs (AMD EPYC).", "r²SCAN+rVV10 single point (12 atoms, 30 k-points, spin-polarised): 8.4 min on 4 vCPUs (Intel Xeon).", "r²SCAN+rVV10 single point, 14 runs (spin-polarised): from 39 s (12 atoms, 63 k-points, light settings) to 13 min (24 atoms, 32 k-points, light settings) on 16 vCPUs, summing to 34 min.", "r²SCAN+rVV10 relaxation, 6 runs (spin-polarised): from 2.9 min (12 atoms, 5×5×5 k-mesh, 2 steps) to 17 min (24 atoms, 72 k-points, 2 steps) on 16 vCPUs (Intel Xeon), summing to 50 min.", "r²SCAN+rVV10 single point with band energies, 3 runs (24 atoms, spin-polarised): from 98 s (72 k-points, bands at 5 k-points) to 4.8 min (72 k-points, bands at 75 k-points) on 16 vCPUs, summing to 8.2 min.", "r²SCAN+rVV10+SOC single point with band energies (24 atoms, 24 k-points, bands at 11 k-points): 16 min on 16 vCPUs (Intel Xeon).", "Together these used 29 vCPU-hours."]}}